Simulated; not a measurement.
{"film": "amorphous In–Zn oxide (In:Zn = 1:2)", "defect": "an added H₂ molecule", "series": "H₂ molecules in amorphous In–Zn oxide (In:Zn = 1:2), from site to site", "method": "Plane-wave PAW DFT in our DFT code, at the one k-point (¼, ¼, ¼) and at the film's own fixed lattice. r²SCAN found the structures, with the middle of a smooth cutoff at 330 eV in the searches and then at 540 eV. HSE06, DD-PBE0 and HISS are single points at those structures, at 510 eV. DD-PBE0 has 1/ε∞ = 0.249 of exact exchange, by the film's calculated ε∞, and HISS is a double range-separated hybrid. An even number of electrons was relaxed without spin, and then tested for a lower magnetic state in r²SCAN, but in the hybrids only at saddles with a narrow gap. \"HSE06, relaxed\" is no single point, but has each structure converged again in HSE06. At each charge DFT relaxed starting structures about the site, and for a full shell that stayed there a learned potential proposed more. The lowest form at the site was taken, which needn't be the lowest in the cell. Where hops were searched, it then settled, step by step, into any lower minimum that it reaches with its electrons kept, either over less than 0.2 eV or, if that minimum is no hop away, by a way no higher than its lowest hop. Values are for the settled form unless they say otherwise. Only intact H₂ was searched, and a split pair may lie lower. Its turning is treated as a harmonic vibration, which is crude in a wide void. A formation energy has the Fermi level at the conduction edge, counts O from ½O₂ and H from ½H₂ at rest, and has Kumagai and Oba's correction for a charge's images. A level (q/q′) is the Fermi level at which those charges tie. Levels are counted from the same method's conduction edge in the perfect cell, with its atoms at rest, so a negative one is in the gap and a positive one in the band. That edge is at Γ, from a 2×2×2 mesh. Electrons that spread over more than a quarter of the atoms are the band's, and give no value. Atoms' shares and charges, lengths and harmonic wavenumbers are r²SCAN's. A free energy adds the ideal gas and three modes for each atom that comes or goes, and no other change in the film's vibrations or edges. To see whether the glass itself had relaxed, each full shell's form was undone, with any missing O put back in the best of up to 25 holes. A form one hop away wasn't, and may include such a gain. It's the end of one of the lowest few hops, and others may end lower. In, Ga and Zn count as bonded to O within 2.65, 2.35 and 2.5 Å, and to H within 2.45, 2.2 and 2.25. A bond to O is broken or made if it passes that by 0.15 Å on both sides. Coordinates are in Å from the O, the vacant site, the H or the middle of two H.", "film's_making": "The film is modelled by 7 cubic, periodic and stoichiometric cells of 156 atoms, with no surface and no hydrogen of their own. A learned potential cooled each from a melt, at 10 K/ps from 1,900 to 700 K, at no pressure. 1 more of this film's cells was dropped for beginning to crystallise. r²SCAN relaxed the cells to zero pressure, though a cube keeps a shear stress of about 1 GPa, and aged them: it put a vacancy (neutral, and +2) or a proton at each O, or a hydride beside each metal atom, relaxed, undid that and relaxed again, and kept any form that was over 0.04 eV lower with no O–O or metal–metal bond. A wider search can still find lower ones. A sputtered or ALD film isn't made so, and its structure may differ.", "known_errors": "At 34 sites r²SCAN's search was repeated with twice the effort and another seed. Of their 60 forms, 49 kept their energy within 0.05 eV. Seven came out lower, by up to 0.4 eV (about 30% of r²SCAN's gap), and four higher, by up to 0.75. Forms in five compositions were relaxed again in cells eight times as large, in r²SCAN at the lower cutoff and with no new search. Some bare vacancies then gave their electrons to the band, and fell by 0.4 to 1.5 eV (30% of r²SCAN's gap or more), so the small cell can hold forms that a film wouldn't. They were all three neutral ones whose filled level lay within 0.3 eV of the conduction edge, three of 13 from there to 0.7, and seven of nine at +1 within 0.6, but none of 13 deeper forms. With electrons kept at the defect, 39 levels moved by 0.05 eV (root mean square; 4% of that gap), and 81 formation energies by 0.06, but 20 others, in which more than five atoms move over 0.5 Å, by 0.18 (15%). At the same structures, 16 r²SCAN levels differed in VASP by 0.04 eV, and 40 formation energies by 0.07 (root mean squares; 3 and 5% of the gap). From each method's conduction edge, 29 levels lay on average 0.57 eV higher in r²SCAN than in the RPA with G₀W₀'s edge, and 0.40 higher in HSE06 (19 and 14% of G₀W₀'s gap). DD-PBE0's and HISS's differed from the RPA's by 2 and 5% of it (root mean squares), though their gaps are 17% wider.", "lab_check": "We found no measured energy of H₂ in such a film, so that is unchecked. In crystalline ZnO, r²SCAN's harmonic H–H stretch was 1.4% under the one that measured lines imply.", "cell": {"atoms": "In24 Zn48 O84", "side_Å": 12.44, "film's_density_g/cm³": 6.17}, "site": "cell 7, site 124, an O that was chosen beside its cell's widest void", "cell's_gap_eV": {"r²SCAN": 0.93, "HSE06": 2.03, "DD-PBE0": 2.71, "HISS": 2.93, "HSE06, relaxed": 2.07}, "charges": [{"charge": "0", "starting_structures": "33, of which 6 went to another place or bonding", "hydrogen_is": "H₂", "hydrogen": [{"nearest_O_Å": 2.404, "its_metals": "Zn at 2.21 Å (4 O)", "other_H_Å": 0.748, "Bader_charge_e": -0.05}, {"nearest_O_Å": 2.185, "other_H_Å": 0.748, "Bader_charge_e": 0.02}], "from_the_chosen_site_Å": 2.57, "film's_change": {"furthest_move": "Zn by 0.98 Å", "move_over_0.5_Å": "1 Zn and 1 O", "bonds_broken": "2 Zn–O", "bonds_made": "2 Zn–O"}, "atoms_within_3.5_Å_xyz": "H -0.24 0.28 0.06; H 0.24 -0.28 -0.06; Zn -1.25 -1.83 -1.06; O 2.07 -0.55 -1.23; Zn -2.03 0.95 1.17; O 0.16 -2.57 -0.03; O 0.16 2.34 -1.11; O -1.11 -0.20 2.39; In 2.10 1.53 -0.78; Zn -0.51 -2.04 1.75; O 1.82 1.37 1.55; O -0.92 -0.64 -2.56; O -2.47 1.12 -0.73; Zn -1.19 1.36 -2.16; Zn 1.08 -0.56 -2.89; In 0.89 0.25 3.21; In 2.47 -2.26 -0.01; O 1.29 -1.94 2.58", "H's_wavenumbers_cm⁻¹": [4252, 634, 584, 505, 328, 208], "formation_energy_eV": {"r²SCAN": 0.46, "HSE06": 0.59, "DD-PBE0": 0.58, "HISS": 0.56, "HSE06, relaxed": 0.6}, "a_lower_form_one_hop_away": {"hop": "from H₂ to one H on metal and a hydroxyl", "barrier_in_r²SCAN_eV": 0.28, "formation_energy_eV": {"r²SCAN": 0.33, "HSE06": 0.41, "DD-PBE0": 0.4, "HISS": 0.46, "HSE06, relaxed": 0.41}}, "to_add_for_a_free_energy_eV": {"for its H, against 0.05 bar of H₂": {"100 °C": 0.6}}}], "note_on_the_runs": "A run of rough relaxations has up to four, with the time of all and the steps of the longest.", "run_times": ["rough r²SCAN relaxations of a search, in our DFT code, 11 runs (156 to 158 atoms): 35 to 675 s each on 8 vCPUs (AMD EPYC).", "relaxations with a learned potential, and not DFT (158 atoms): 7 s on one shared H100.", "r²SCAN relaxation and single point, in our DFT code, 2 runs (156 to 158 atoms): 139 to 159 s each on 8 vCPUs (AMD EPYC).", "single points in HSE06, DD-PBE0, HISS, with the search for lower states, in our DFT code, 2 runs (156 to 158 atoms): 33 to 37 s each on one H200.", "HSE06 relaxation and single point, in our DFT code, 2 runs (156 to 158 atoms): 19 to 34 s each on one H200.", "r²SCAN force constants by finite differences, in our DFT code (158 atoms): 342 s on 8 vCPUs (AMD EPYC).", "the molecule H₂ in each method, in our DFT code (2 atoms): 80 s on one H200.", "rough r²SCAN relaxations of a search, in our DFT code (156 atoms): 7 s on one H200.", "r²SCAN relaxation and single point, in our DFT code (156 atoms): 11 s on one H200.", "single points in r²SCAN, HSE06, DD-PBE0, HISS, with the search for lower states, in our DFT code (156 atoms): 95 s on one H200.", "single points in HSE06, with the search for lower states, in our DFT code (156 atoms): 31 s on one H200."]}